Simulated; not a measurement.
{"formula": "LiLa2NbO6", "space_group": "P2_1/c", "property": "effective masses", "method": {"name": "r²SCAN without spin–orbit coupling or phonons, as the bare bands' conductivity masses, averaged over each edge's carriers at 300 K", "program": "The DFT code and BoltzTraP2 26.3.1", "known_error": "We have no test on bands as narrow as its holes', whose masses depend strongly on the functional, and whose real carriers often hop as small polarons, while in our tests the electrons' masses of 12 semiconductors were 8% off HSE06's."}, "notes": ["A carrier's mass is the harmonic mean over directions.", "The distance to the next band is the least at one k-point, among the states within 0.1 eV of the edge.", "Coordinates of k are in the reciprocal axes of the conventional cell.", "The remaining notes are on the crystal's structure and ground state.", "In a wide-gap oxide of Ti, V, Nb, Ta, Mo or W, the gap in r²SCAN is typically 0 to 15% below the measured edge of absorption, by our tests."], "structure": {"cell": {"a": 5.62, "b": 5.776, "c": 9.712, "beta": 125.07}, "sites": [["Li", "2a", 0, 0, 0], ["La", "4e", 0.238, 0.0509, 0.7482], ["Nb", "2d", 0.5, 0, 0.5], ["O", "4e", 0.1677, 0.1901, 0.454], ["O", "4e", 0.2603, 0.7156, 0.4482], ["O", "4e", 0.3531, 0.0311, 0.2596]], "relaxed_in": "r²SCAN", "starting_structure": "a calculated one from the Open Quantum Materials Database"}, "values": {"electron_mass_mₑ": 2.8, "electron_masses_by_direction_mₑ": {"along b": 1.6, "at 11° from the normal to the ab plane": 3.4, "at 11° from a": 5.7}, "electron_density_of_states_mass_mₑ": 2.8, "effective_density_of_conduction_states_at_300_K_per_cm3": 1.2e+20, "conduction_bottom_at": "Γ", "distance_to_the_next_conduction_band_eV": 0.14, "hole_mass_mₑ": 4.3, "hole_masses_by_direction_mₑ": {"at 15° from c": 3.2, "along b": 4.6, "at 15° from the normal to the bc plane": 6.0}, "hole_density_of_states_mass_mₑ": 12, "effective_density_of_valence_states_at_300_K_per_cm3": 9.9e+20, "valence_top_at": "near k = (0, 0.47, 0)", "distance_to_the_next_valence_band_eV": 0.0}, "ground_state": {"method": "r²SCAN", "program": "dft", "energy_above_hull_meV_per_atom": 5, "magnetic_order": "none"}, "run_times": {"this_property": ["r²SCAN single point with band energies, 5 runs (20 atoms, 36 k-points): from 11 s (bands at 63 k-points) to 21 s (bands at 288 k-points) on 16 vCPUs (AMD EPYC), summing to 91 s.", "r²SCAN single point with band energies, 2 runs (20 atoms, 36 k-points): 10 s (bands at 1 k-point) and 11 s (bands at 9 k-points) on 4 vCPUs (AMD EPYC).", "BoltzTraP2, band interpolation and Boltzmann transport (20 atoms, 12 bands, 575 irreducible k-points): 27 s on 4 vCPUs (AMD EPYC).", "Together these used 27 vCPU-minutes."]}}